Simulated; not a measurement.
{"formula": "La3CuSnS7", "space_group": "P6_3", "property": "vacancy", "of": {"defect": "Sn vacancy", "charge": 0}, "method": {"name": "r²SCAN supercell, relaxed in a fixed cell", "program": "dft", "known_error": "In 25 pure metals the vacancy's energy was 0.3 eV from the measured one on average and up to 1.1 eV off, and five vacancies other than O's in compounds with a gap were 0.2 to 1.1 eV too low; no alloy or metallic compound was checked, and of magnetic compounds only two oxides, whose O vacancies were 0.3 and 0.9 eV too high."}, "notes": ["It is in a supercell of 72 atoms that repeats every 10.3 Å.", "In the compound the chemical potential of Sn is at most its element's, and wherever it is lower, the vacancy costs less by as much.", "Only the neutral defect was calculated, though in a crystal with a gap a charged one may cost less.", "The values leave out spin–orbit coupling.", "The remaining notes are on the crystal's structure and ground state.", "r²SCAN puts Cu's and Ag's filled d levels too high, so such a compound's gap is typically 0.6 to 1.1 eV too narrow, and can close."], "caution": "Some of these results are doubtful; see the notes after them.", "structure": {"cell": {"a": 10.334, "c": 6.137}, "sites": [["La", "6c", 0.1352, 0.3569, 0], ["Cu", "2a", 0, 0, 0.0492], ["Sn", "2b", "1/3", "2/3", 0.4246], ["S", "2b", "1/3", "2/3", 0.8091], ["S", "6c", 0.0917, 0.5743, 0.2602], ["S", "6c", 0.0962, 0.2489, 0.5345]], "relaxed_in": "r²SCAN", "starting_structure": "a calculated one from the Materials Project"}, "values": {"formation_energy_with_its_atom_put_in_its_element_eV": 3.89, "element_as": "grey Sn (space group Fd-3m)", "change_of_net_moment_muB": 0.0}, "ground_state": {"method": "r²SCAN", "program": "dft", "energy_above_hull_meV_per_atom": 0, "magnetic_order": "none"}, "notes_on_the_results": {"notes": ["With no atom moved, it would take 6.91 eV in a run without spin, and perhaps far less with spin.", "Relaxing moves the nearest atoms: 4 S by between 1.78 Å inwards and 0.34 Å outwards. The distances that shorten by 0.4 Å or more, to under 3.6 Å, are 1 S–S from 3.78 to 2.06 Å, 1 S–S from 4.01 to 2.08 Å, 2 S–S from 3.78 to 3.32 Å and 1 S–S from 4.01 to 3.38 Å.", "The crystal's gap in r²SCAN is 2.11 eV, and the vacancy leaves 2.0 electrons in it, about 0.4 eV above the valence band. Its empty levels lie down to about 0.2 eV under the conduction band.", "A learned potential (PET-OMat) gave DFT its first guess. It also pushed the atoms around this vacancy to look for other minima, and the lowest that it reached in that way led DFT to a higher form. Five further starting structures for DFT had a new bond or two between the vacancy's anions, or one anion moved into the empty site. One of the first kind gave the lowest form. Also relaxed: the same site from a starting structure with an anion in the empty site, 0.07 eV higher (its largest move is S's 2.12 Å, its shortest new contact is S–S at 2.09 Å and its highest filled level lies about 0.4 eV above the valence band); the same site from a pushed guess, 0.12 eV higher (its largest move is S's 1.99 Å and its shortest new contact is S–S at 2.08 Å); the same site from a starting structure with bonded anions, 0.53 eV higher (its largest move is S's 1.45 Å and its shortest new contact is S–S at 2.10 Å); the same site from a starting structure with bonded anions, 0.89 eV higher; the same site from the undistorted crystal, 1.86 eV higher."]}, "run_times": {"this_property": ["The learned potential PET-OMat, relaxations of a supercell with a vacancy (71 atoms, 1 defect position): 47 s on 16 vCPUs (Intel Xeon).", "r²SCAN relaxation in a fixed cell, 10 runs (4 k-points): from 31 s (71 atoms, 6 steps) to 3.1 min (71 atoms, spin-polarised, 18 steps) on 16 vCPUs (AMD EPYC), summing to 11 min.", "r²SCAN single point, 21 runs (71 atoms): from 29 s to 74 s (both of those: 4 k-points, spin-polarised) on 16 vCPUs (AMD EPYC), summing to 15 min.", "r²SCAN single point, 3 runs: from 13 s (24 atoms, 12 k-points) to 30 s (71 atoms, 4 k-points) on 4 vCPUs (AMD EPYC), summing to 72 s.", "Together these used 7.1 vCPU-hours.", "Its runs, timed or not, include those on the perfect crystal, but not any shared ones behind its element's energy."]}}